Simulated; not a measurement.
{"formula": "LaPdGa6", "space_group": "P4/mmm", "property": "surface energy and work function", "of": {"face": "(1 0 2)", "termination": "Ga, with Ga at 0.43 Å and Ga at 0.53 Å beneath it as cut"}, "method": {"name": "r²SCAN on a slab", "program": "dft", "known_error": "In our r²SCAN tests, work functions were 0.2 eV too low on average and up to 0.7 (37 faces of 16 crystals), and five elements' mean surface energies within 21% of measurement; compounds' are untested."}, "notes": ["The surface stress is rough: in our test on one face of a metal, it went from 0.8 to 1.9 N/m with the mesh and the thickness.", "The cut breaks 19.3 La–Ga (3.33 to 3.40 Å), 15.5 Ga–Ga (2.42 to 3.10 Å) and 3.9 Pd–Ga (2.57 Å) bonds per nm², for the two new faces together.", "The slab is bare and stoichiometric. A learned potential (PET-OMat) chose its cut and starting positions, from which r²SCAN relaxed it. A reconstruction may have been missed, and no other thickness was tried."], "values": {"surface_energy_J_per_m2": 0.95, "work_function_eV": 4.35, "tensile_surface_stress_averaged_over_directions_N_per_m": 1.2, "outer_atoms_move_out_from_slab_middle_A": {"Ga": -0.43}}, "structure": {"cell": {"a": 4.386, "c": 7.888}, "sites": [["La", "1a", 0, 0, 0], ["Pd", "1b", 0, 0, 0.5], ["Ga", "2h", 0.5, 0.5, 0.1536], ["Ga", "4i", 0, 0.5, 0.3298]], "relaxed_in": "r²SCAN", "starting_structure": "a calculated one from the Materials Project", "slab": {"atoms": 32, "thickness_A": 11.7, "surface_cell": {"a": 4.39, "b": 11.8, "gamma": 90.0}}}, "ground_state": {"method": "r²SCAN", "program": "dft", "energy_above_hull_meV_per_atom": 0, "magnetic_order": "none"}, "run_times": {"this_property": ["The learned potential PET-OMat, first guess at the structure, which DFT may not use (8 atoms): 7 s on 4 vCPUs (Intel Xeon).", "The learned potential PET-OMat, screening and relaxations of candidate slabs, 3 runs (at most 112 atoms): from 44 s (1 face) to 4.3 min (12 faces) on 16 vCPUs, summing to 5.9 min.", "r²SCAN relaxation in a fixed cell, 4 runs (cell with vacuum): from 20 s (24 atoms, 45 k-points, 5 steps) to 80 s (32 atoms, 45 k-points, 6 steps) on 16 vCPUs (AMD EPYC), summing to 3.6 min.", "r²SCAN single point, 6 runs: from 19 s (16 atoms, 819 k-points) to 68 s (32 atoms, 91 k-points, cell with vacuum) on 16 vCPUs (AMD EPYC), summing to 3.7 min.", "r²SCAN single point, 2 runs (8 atoms): 39 s (1,365 k-points) and 89 s (1,495 k-points) on 4 vCPUs (AMD EPYC).", "Together these used 3.7 vCPU-hours.", "These runs were for 4 cuts of its faces together."]}}